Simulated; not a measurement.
{"formula": "NbV8Mo3", "space_group": "P3m1", "property": "relaxed structure and formation energy", "method": {"name": "r²SCAN", "program": "dft", "known_error": "On alloys and other crystals with few anions or none in our tests, it missed measured formation enthalpies by 0.05 eV per atom and volumes by 1.5% on average. Its competing phases and elements may have used any of our builds. Put on one zero, their energies agreed within 0.13 meV per atom in nine of ten, but about one magnetic run in fifty ended in another state."}, "notes": ["A learned potential took the relaxation's first steps, and DFT finished it. No distortion of lower symmetry was looked for, except any that an order of spins or orbitals brings, so the crystal may be unstable against one.", "The hull is built from a list of measured and predicted phases of these elements, in the same method. Most of those were relaxed by a learned potential and then loosely by DFT, which in a few left the potential's cell as it was.", "In our tests the cohesive energies of 22 transition metals missed by 0.4 eV per atom on average, and a compound carries its elements' errors in proportion.", "The states at the Fermi level are averaged over about 0.1 eV.", "A label such as V1 counts that element's sites, in the structure's order.", "The formation energy is relative to bcc Nb, bcc V and bcc Mo.", "Our list of phases has no other structure of this formula, so none was compared."], "values": {"formation_energy_eV_per_atom": -0.007, "energy_above_hull_meV_per_atom": 87, "cohesive_energy_eV_per_atom": 5.06, "band_gap_eV": 0.0, "states_at_fermi_level_per_eV_per_atom": 0.6, "unenhanced_sommerfeld_coefficient_mJ_per_K2_per_mol_of_atoms": 1.42, "density_g_per_cm3": 7.58, "volume_Å3_per_atom": 14.39, "magnetic_order": "none", "dimensions_of_bonding": 3, "is_polar": true, "nearest_neighbours_Å": {"V–V": 2.45, "V–Mo": 2.85, "Nb–V": 2.9}, "neighbours": {"Nb": "12 V (3 at 2.90, 3 at 2.91 and 6 at 2.93 Å) and 4 Mo (3 at 3.04 and 1 at 3.05 Å)", "V1": "6 V (3 at 2.50 and 3 at 2.51 Å), 3 Mo at 2.91 Å and 3 Nb at 2.91 Å [icosahedron]", "V2": "6 V at 2.47 Å and 6 Mo at 2.91 Å [icosahedron]", "V3": "6 V at 2.45 to 2.53 Å, 5 Mo (1 at 2.85, 2 at 2.91 and 2 at 2.93 Å) and 1 Nb at 2.90 Å [icosahedron]", "V4": "6 V at 2.45 to 2.53 Å, 4 Mo (1 at 2.85, 1 at 2.90 and 2 at 2.91 Å) and 2 Nb at 2.93 Å [icosahedron]", "Mo1": "12 V (3 at 2.85 and 9 at 2.91 Å), 3 Mo at 3.03 Å and 1 Nb at 3.05 Å", "Mo2": "12 V (3 at 2.90, 3 at 2.91 and 6 at 2.93 Å), 3 Nb at 3.04 Å and 1 Mo at 3.06 Å", "Mo3": "12 V (3 at 2.85 and 9 at 2.91 Å) and 4 Mo (3 at 3.03 and 1 at 3.06 Å)"}, "lowest_mixture_of_other_formulas": [{"formula": "V3Mo2", "space_group": "R-3m", "share_of_atoms": 0.6, "formation_energy_eV_per_atom": -0.121, "structure_is_by_analogy": true}, {"formula": "NbV2", "space_group": "P6_3/mmc", "share_of_atoms": 0.25, "formation_energy_eV_per_atom": -0.063, "structure_is_by_analogy": true}, {"formula": "V14Mo", "space_group": "P-1", "share_of_atoms": 0.15, "formation_energy_eV_per_atom": -0.04, "structure_is_from": "our own calculations"}], "energy_above_that_mixture_meV_per_atom": 87}, "structure": {"cell": {"a": 4.974, "c": 8.061}, "sites": [["Nb", "1a", 0, 0, 0], ["V", "1b", "1/3", "2/3", 0.0619], ["V", "1b", "1/3", "2/3", 0.5609], ["V", "3d", 0.1639, 0.8361, 0.3144], ["V", "3d", 0.5026, 0.4974, 0.8086], ["Mo", "1a", 0, 0, 0.6211], ["Mo", "1c", "2/3", "1/3", 0.1223], ["Mo", "1c", "2/3", "1/3", 0.5014]], "relaxed_in": "r²SCAN", "before_relaxation": {"source": "a calculated one from the Alexandria database", "space_group": "P3m1", "cell": {"a": 4.996, "c": 8.109}, "sites": [["Nb", "1a", 0, 0, 0], ["V", "1b", "1/3", "2/3", 0.0625], ["V", "1b", "1/3", "2/3", 0.5613], ["V", "3d", 0.1636, 0.8364, 0.3147], ["V", "3d", 0.5029, 0.4971, 0.8089], ["Mo", "1a", 0, 0, 0.6212], ["Mo", "1c", "2/3", "1/3", 0.1231], ["Mo", "1c", "2/3", "1/3", 0.5014]]}}, "notes_on_the_results": {"notes": ["No lower state came from starting with parallel or opposed spins."]}, "run_times": {"relaxation_and_ground_state": ["The learned potential PET-OMat, first guess at the structure, which DFT may not use (12 atoms): 10 s on 4 vCPUs (AMD EPYC).", "r²SCAN single point, 15 runs (12 atoms): from 21 s (240 k-points, light settings) to 71 s (600 k-points) on 4 vCPUs (Intel Xeon), summing to 11 min.", "r²SCAN single point, 6 runs (spin-polarised, light settings): from 12 s (12 atoms, 240 k-points) to 76 s (24 atoms, 144 k-points) on 16 vCPUs, summing to 3.8 min.", "r²SCAN relaxation (12 atoms, 288 k-points, 5 steps): 16 s on 16 vCPUs (Intel Xeon).", "r²SCAN single point with band energies (12 atoms, 288 k-points, bands at 173 k-points): 45 s on 16 vCPUs (Intel Xeon).", "Together these used 2.0 vCPU-hours."]}}